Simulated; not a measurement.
{"formula": "Ti2CuZn", "space_group": "P4/mmm", "property": "plasma frequency and Fermi velocity", "method": {"name": "r²SCAN", "program": "The DFT code and BoltzTraP2 26.3.1", "known_error": "In our tests on 28 metals, its plasma frequencies missed the measured ones by 13% in the median and were mostly too high, most of all in the magnets Fe and FeSn, at 1.7 and 2.6 times the measured."}, "notes": ["BoltzTraP2 interpolated the bands from 320 irreducible k-points. The sums over the Fermi surface are at 300 K, without spin–orbit coupling. The plasma frequency is Drude's, unscreened. All electrons are taken to have one mean free path λ, which isn't calculated. Correlations that make electrons heavier are left out.", "These are the figures of the magnetic order that is given, and can change much with that order.", "The remaining notes are on the crystal's structure and ground state.", "r²SCAN can give a metal moments that are too large, or that the real one lacks, and can choose the wrong order."], "values": {"plasma_frequency_eV": 5.26, "rms_fermi_velocity_1e5_m_per_s": 4.77, "resistivity_times_mean_free_path_1e-16_ohm_m2": 8.95, "lowest_plasma_frequency_eV": 4.99, "highest_plasma_frequency_eV": 5.39, "resistivity_times_mean_free_path_along_best_axis_1e-16_ohm_m2": 8.32, "resistivity_times_mean_free_path_along_worst_axis_1e-16_ohm_m2": 10.5, "spin_polarisation_of_current_percent": -15}, "structure": {"cell": {"a": 3.956, "c": 3.781}, "sites": [["Ti", "2e", 0, 0.5, 0.5], ["Cu", "1a", 0, 0, 0], ["Zn", "1c", 0.5, 0.5, 0]], "relaxed_in": "r²SCAN", "starting_structure": "a calculated one from the Alexandria database"}, "ground_state": {"method": "r²SCAN", "program": "dft", "energy_above_hull_meV_per_atom": 41, "magnetic_order": "ferromagnetic"}, "notes_on_the_results": {"notes": ["The plasma frequency is 5.39 eV in the ab plane and 4.99 along c, with a root mean square of 5.26.", "The resistivity times λ is 8.32 × 10⁻¹⁶ Ω m² in the ab plane and 10.5 along c, with a harmonic mean of 8.95.", "The mean plasma frequency is 3.43 eV for the majority spin and 3.99 eV for the minority spin, which add in squares. In these sums the two spins have 0.34 and 0.35 states per eV and atom, with root-mean-square velocities of 4.45 and 5.07 × 10⁵ m/s. With one relaxation time, the current's spin polarisation is 15%, in favour of the minority spin."]}, "run_times": {"this_property": ["r²SCAN single point with band energies, 3 runs (4 atoms, 3,456 k-points, spin-polarised): from 10 s (bands at 128 k-points) to 14 s (bands at 320 k-points) on 16 vCPUs (AMD EPYC), summing to 35 s.", "BoltzTraP2, band interpolation and Boltzmann transport, 2 runs (4 atoms, 10 bands): 8 s (128 irreducible k-points) and 8 s (320 irreducible k-points) on 4 vCPUs (AMD EPYC).", "Together these used 10 vCPU-minutes."]}}